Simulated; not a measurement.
{"formula": "LaIrB", "space_group": "Cmce", "property": "Mössbauer parameters", "of": {"nucleus": "193Ir"}, "method": {"name": "r²SCAN", "program": "dft", "known_error": "These runs use's own PAW data, which differ from the ground state's."}, "notes": ["Spin–orbit coupling is left out, which can move the gradients at and beside Ir. In our tests it moved some heavy elements' by next to nothing, and Bi's in Bi₂Se₃ by over half.", "Where the asymmetry is near 1, the signs and Vzz's axis say little."], "structure": {"cell": {"a": 9.059, "b": 7.127, "c": 7.095}, "sites": [["La", "8d", 0.1806, 0, 0], ["Ir", "8f", 0, 0.1351, 0.3614], ["B", "8f", 0, 0.1617, 0.6583]], "relaxed_in": "r²SCAN", "starting_structure": "a guess, made by putting other elements into another crystal's structure, and relaxing or resizing it with learned potentials"}, "values": {"sites": {"Ir": {"isomer_shift_mm_per_s": 1.74, "quadrupole_splitting_mm_per_s": 7.55, "Vzz_1e21_V_per_m2": 42.6, "asymmetry": 0.98}}}, "ground_state": {"method": "r²SCAN", "program": "dft", "energy_above_hull_meV_per_atom": 25, "magnetic_order": "none"}, "notes_on_the_results": {"notes": ["The parameters are for atoms at rest. Velocities are for the γ ray of 73 keV. The splitting has the sign of eQVzz, for the ground level's tabulated quadrupole moment Q of +751 mb (Stone, IAEA, INDC(NDS)-0833, 2021).", "At Ir the asymmetry is so near 1 that the quadrupole splitting and Vzz have no sign.", "By Löwdin's projections in the DFT code, Ir's d orbitals hold 7.87 electrons, and dxy + dx²−y² − (dxz + dyz)/2 − dz² is −0.21, with z along the axis of Vzz. These counts move charge from anions to cations, so they compare only between sites with like neighbours, and to about 0.03 electron. A positive imbalance makes Vzz more positive, but uneven p orbitals, which aren't counted, often outweigh it.", "The isomer shift is against Ir metal, from the density at the nucleus by a straight line that is fitted to the measured shifts of 7 sites. So few sites make the known error itself unsure, and five of them are complex ions, which we calculated in salts of our own choice."]}, "run_times": {"this_property": ["r²SCAN single point with electric field gradients (12 atoms, 810 k-points): 97 s on 4 vCPUs (Intel Xeon).", "r²SCAN single point with electric field gradients on a coarser k-mesh as a check (12 atoms, 392 k-points): 72 s on 4 vCPUs (Intel Xeon).", "r²SCAN single point (12 atoms, 392 k-points): 13 s on 16 vCPUs (AMD EPYC).", "Together these used 15 vCPU-minutes."]}}